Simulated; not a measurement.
{"material": "amorphous SiO₂/largely crystalline HfO₂ with an oxide layer of Gd", "family": "dipole layers between amorphous silica and largely crystalline hafnia", "design": {"dopant": "Gd", "codopant": null, "share": 50}, "added_cations_1e14_per_cm2": {"Gd": 7.26}, "method": "Learned potentials made this structure. NEP89 quenched the two films, and PET-MAD relaxed them, and then, with every mass set to 25 u, melted the middle of the stack at 5000 K, held it at 3200 K for 4.5 ps, cooled it to 1400 K in 9 ps and then to 100 K, and relaxed it. r²SCAN in VASP at 420 eV (PAW, Γ point, dipole correction) then relaxed it for up to 12 steps, towards 0.12 eV/Å. Atoms tagged 0 stayed where the potentials put them, and those tagged 2 moved as one body. A threshold shift is the vacuum step of a blank, which is the same stack with a layer of HfO₂, less this stack's. The learned potential is poor for open 4f shells, so it melted Y in place of Gd, and only the DFT relaxation tells the two apart. There Gd is trivalent, with its 4f electrons held in the core, so their levels are left out of the gap. Our DFT code has no PAW file of Eu, Gd or Yb with 4f in the core, so VASP calculated these cells. The undoped ones are our DFT code's.", "check_against_measurements": "This method missed its check: for six elements, differences between mean shifts were 0.32 V off, where 0.25 was allowed and predicting no change gives 0.44. That supports a large change's direction, and not its size. The other quantities are unchecked. Measured with Gd alone, in other stacks: about −0.35 V from a cap of unknown dose, though +0.11 V without the gate's silicon overlayer (Caraveo-Frescas et al., Applied Physics Letters, 2012).", "limits": "There is no silicon channel, gate metal or fixed charge, and the layer was put at the interface by hand. The potentials have no explicit long-range electrostatics. PET-MAD's energies favour large dipoles more than r²SCAN's do, so it probably exaggerates differences between layers. The slab's free faces can set its gap. The melt's height is fixed by an assumed volume for each oxide, which the added thickness mostly repeats.", "note": "This is one small glass. Its step scatters from glass to glass by 0.6 to 1.2 V, depending on the layer, so only the mean of many is a prediction. A state's shares are of its weight inside VASP's PAW spheres, and another division would give other shares.", "zero_of_the_shifts": "The blank only adds HfO₂ to HfO₂, which should shift nothing, yet its vacuum step lies 0.26 ± 0.05 V from that of the stack with no layer, for an unknown cause. So the zero of these shifts is unsure by about that much, and those from the blank were mostly more negative than the measured ones.", "threshold_shift_of_all_cells_V": {"mean": -0.396, "standard_error": 0.07, "cells": 127, "mean_from_the_stack_with_no_layer": -0.132}, "r2SCAN": {"vacuum_step_hafnia_less_silica_eV": -2.113, "slab_gap_eV": 3.946, "highest_filled_state_shares": {"O": 0.95, "Si": 0.01, "Hf": 0.01, "Gd": 0.03}, "lowest_empty_state_shares": {"O": 0.13, "Si": 0.0, "Hf": 0.86, "Gd": 0.01}, "threshold_shift_V": 0.218, "largest_force_left_eV_per_angstrom": 0.239, "dopants": {"Gd": {"effective_coordination_number": 5.37, "oxygen_bond_angstrom": 2.273, "share_of_its_oxygens_on_Si": 0.42, "share_of_its_oxygens_on_Hf": 0.64}}, "Si_O_Si_bridges": 41, "oxygens_on_one_Si": 14, "O_O_bonds": 0}, "structure_from_the_learned_potentials": {"cell_angstrom": [10.5, 10.5, 29.0], "elements": "O O O O Si Si O Si Si Si Si O O Si O O O O Si O O O Si O O O Si Si O Si Si Si Si O O O O Si O O O Si O Si O O O O Si O O O O O O Si Si O Si O O O O O Si O O O O Si O O Hf O O O O O O O O O O O O O O Hf O Hf O Hf O O Hf O O O O O Hf Hf O Hf O O O O O Hf O Hf Hf Hf O Hf O Hf O Hf O O O O O O Hf Hf Hf O Hf O O O Hf Hf Hf O O O O Hf Hf O Gd O O Gd O Gd Gd Gd Gd Gd O O O O O O Gd O O O", "tags": "11100110101111110100100100100100010101110111101110000011010011101010010111211112112221122211221212112121222222211222121212121112221211212112111211111111111111111111", "positions_angstrom": [[1.157, 2.864, 9.871], [8.086, 2.541, 12.624], [10.101, 5.873, 12.781], [1.158, 9.436, 7.121], [10.282, 9.322, 7.927], [6.423, 6.135, 12.565], [5.784, 8.656, 15.026], [3.871, 9.848, 6.435], [3.435, 1.998, 13.243], [7.702, 5.45, 6.386], [3.726, 0.261, 9.286], [3.968, 7.019, 10.732], [1.35, 5.236, 10.912], [6.732, 8.886, 13.78], [1.662, 2.843, 16.615], [8.106, 9.663, 14.165], [6.388, 6.367, 6.187], [0.526, 0.801, 11.594], [8.786, 3.986, 8.78], [4.925, 8.612, 6.265], [10.186, 4.726, 8.978], [4.45, 1.598, 8.756], [5.206, 7.167, 6.948], [8.991, 1.314, 10.221], [5.641, 7.363, 8.513], [8.546, 9.056, 5.347], [3.661, 7.179, 12.354], [4.771, 2.083, 7.243], [7.656, 3.997, 5.652], [1.144, 4.444, 9.559], [1.164, 9.407, 5.509], [3.706, 4.853, 7.843], [9.131, 0.048, 5.75], [4.768, 5.016, 9.094], [3.899, 6.18, 6.908], [8.012, 3.593, 10.152], [9.299, 10.493, 7.38], [7.92, 2.213, 11.04], [4.872, 1.253, 12.897], [4.923, 6.43, 13.057], [9.624, 7.906, 7.466], [9.832, 0.018, 10.712], [3.379, 8.632, 12.897], [5.544, 0.338, 11.666], [4.583, 10.214, 10.54], [0.422, 7.996, 5.101], [2.28, 0.596, 9.835], [6.416, 6.191, 10.919], [5.213, 6.425, 9.818], [3.931, 3.467, 7.011], [6.352, 2.299, 7.111], [4.395, 0.877, 6.2], [0.125, 0.099, 5.043], [2.744, 9.601, 5.25], [8.929, 9.622, 11.617], [1.656, 1.674, 10.826], [9.46, 7.758, 5.831], [8.066, 4.289, 18.041], [7.792, 2.586, 6.457], [8.871, 6.288, 5.611], [6.976, 4.804, 13.265], [6.508, 1.4, 10.94], [7.314, 7.417, 13.163], [8.246, 1.367, 5.468], [7.403, 5.151, 16.702], [8.867, 2.793, 7.669], [2.743, 2.324, 11.83], [2.251, 5.004, 8.542], [7.91, 5.144, 7.992], [0.997, 6.295, 12.047], [3.472, 9.816, 8.023], [10.444, 9.638, 9.484], [0.836, 2.036, 15.08], [8.753, 9.522, 20.036], [1.488, 9.488, 23.954], [5.611, 5.856, 19.808], [8.675, 5.524, 15.729], [8.284, 2.498, 20.284], [3.967, 3.258, 14.11], [6.731, 5.99, 23.956], [3.448, 9.389, 20.178], [9.331, 2.359, 15.123], [1.803, 7.738, 22.137], [9.546, 9.493, 23.904], [9.542, 5.997, 23.911], [3.929, 6.144, 15.705], [8.549, 7.41, 18.374], [5.583, 0.74, 23.525], [4.333, 4.247, 21.944], [8.175, 5.993, 22.435], [3.412, 7.353, 18.181], [4.536, 7.503, 19.862], [4.333, 0.74, 21.939], [7.058, 4.242, 22.141], [4.806, 7.63, 16.458], [7.057, 0.741, 22.14], [0.259, 5.638, 19.515], [4.289, 6.0, 23.902], [6.593, 0.518, 18.65], [3.047, 6.036, 20.328], [5.587, 4.242, 23.528], [2.012, 2.333, 18.54], [7.057, 7.742, 22.143], [4.419, 4.297, 19.824], [1.806, 0.74, 22.137], [9.585, 0.741, 21.95], [9.545, 2.491, 23.906], [6.732, 9.492, 23.957], [1.803, 4.244, 22.131], [2.921, 9.489, 22.421], [4.29, 9.492, 23.894], [9.653, 1.031, 19.64], [8.732, 0.422, 15.633], [0.34, 0.74, 23.532], [9.584, 4.244, 21.952], [5.582, 7.741, 23.529], [0.724, 7.915, 18.443], [0.341, 4.24, 23.532], [5.653, 8.503, 18.444], [0.338, 7.738, 23.535], [8.542, 9.25, 16.721], [1.487, 5.986, 23.955], [0.872, 3.671, 13.945], [1.488, 2.493, 23.948], [3.192, 2.516, 20.306], [0.209, 2.871, 19.457], [7.062, 2.316, 17.67], [2.923, 5.991, 22.423], [8.173, 9.492, 22.433], [4.29, 2.492, 23.893], [9.224, 4.264, 19.775], [6.731, 2.491, 23.952], [6.584, 3.832, 16.146], [3.364, 0.937, 18.085], [8.175, 2.491, 22.431], [9.775, 7.454, 19.848], [2.922, 2.493, 22.419], [0.254, 0.138, 15.432], [0.914, 0.498, 18.951], [9.585, 7.738, 21.951], [8.424, 5.994, 20.433], [1.9, 6.004, 18.371], [7.509, 9.202, 18.364], [4.332, 7.74, 21.941], [2.467, 4.901, 14.969], [0.805, 7.831, 11.713], [5.578, 2.909, 18.96], [2.354, 9.474, 18.173], [1.128, 5.817, 16.58], [4.726, 0.844, 19.726], [9.21, 4.212, 13.83], [9.512, 8.108, 12.917], [2.042, 9.316, 14.433], [9.904, 7.283, 16.471], [6.136, 9.596, 12.467], [6.444, 6.402, 16.888], [0.268, 8.051, 14.7], [2.407, 6.183, 12.958], [2.434, 1.063, 14.098], [8.874, 1.273, 17.78], [6.223, 2.845, 14.207], [3.185, 9.008, 16.196], [2.958, 4.267, 18.389], [6.866, 1.35, 15.858]]}, "structure_after_r2SCAN": {"cell_angstrom": [10.5, 10.5, 29.0], "elements": "O O O O Si Si O Si Si Si Si O O Si O O O O Si O O O Si O O O Si Si O Si Si Si Si O O O O Si O O O Si O Si O O O O Si O O O O O O Si Si O Si O O O O O Si O O O O Si O O Hf O O O O O O O O O O O O O O Hf O Hf O Hf O O Hf O O O O O Hf Hf O Hf O O O O O Hf O Hf Hf Hf O Hf O Hf O Hf O O O O O O Hf Hf Hf O Hf O O O Hf Hf Hf O O O O Hf Hf O Gd O O Gd O Gd Gd Gd Gd Gd O O O O O O Gd O O O", "tags": "11100110101111110100100100100100010101110111101110000011010011101010010111211112112221122211221212112121222222211222121212121112221211212112111211111111111111111111", "positions_angstrom": [[1.335, 2.719, 9.712], [8.171, 2.474, 12.621], [10.231, 5.781, 12.754], [1.158, 9.436, 7.121], [10.282, 9.322, 7.927], [6.52, 6.079, 12.525], [5.955, 8.542, 15.022], [3.871, 9.848, 6.435], [3.531, 1.963, 13.206], [7.702, 5.45, 6.386], [3.848, 0.196, 9.299], [4.021, 6.952, 10.7], [1.46, 4.976, 10.966], [6.888, 8.813, 13.773], [1.776, 2.772, 16.681], [8.263, 9.57, 14.195], [6.388, 6.367, 6.187], [0.582, 0.836, 11.586], [8.786, 3.986, 8.78], [4.925, 8.612, 6.265], [10.214, 4.637, 9.061], [4.45, 1.598, 8.756], [5.206, 7.167, 6.948], [9.062, 1.331, 10.199], [5.641, 7.363, 8.513], [8.546, 9.056, 5.347], [3.76, 7.122, 12.311], [4.771, 2.083, 7.243], [7.656, 3.997, 5.652], [1.205, 4.321, 9.541], [1.164, 9.407, 5.509], [3.706, 4.853, 7.843], [9.131, 0.048, 5.75], [4.803, 4.983, 9.068], [3.899, 6.18, 6.908], [8.005, 3.584, 10.15], [9.299, 10.493, 7.38], [7.98, 2.198, 11.028], [4.911, 1.156, 12.82], [5.02, 6.37, 13.017], [9.624, 7.906, 7.466], [9.903, 0.042, 10.702], [3.515, 8.585, 12.842], [5.663, 0.254, 11.629], [4.831, 10.083, 10.429], [0.422, 7.996, 5.101], [2.477, 0.429, 10.057], [6.488, 6.148, 10.878], [5.27, 6.383, 9.79], [3.931, 3.467, 7.011], [6.352, 2.299, 7.111], [4.395, 0.877, 6.2], [0.125, 0.099, 5.043], [2.744, 9.601, 5.25], [9.032, 9.633, 11.628], [1.771, 1.63, 10.82], [9.46, 7.758, 5.831], [8.303, 4.227, 18.054], [7.792, 2.586, 6.457], [8.871, 6.288, 5.611], [7.084, 4.762, 13.245], [6.588, 1.367, 10.932], [7.433, 7.359, 13.102], [8.246, 1.367, 5.468], [7.627, 5.096, 16.733], [8.867, 2.793, 7.669], [2.79, 2.37, 11.842], [2.251, 5.004, 8.542], [7.91, 5.144, 7.992], [1.122, 6.151, 11.986], [3.472, 9.816, 8.023], [10.496, 9.655, 9.476], [0.976, 1.974, 15.133], [8.966, 9.422, 20.058], [1.739, 9.4, 23.954], [5.798, 5.779, 19.802], [8.879, 5.482, 15.738], [8.514, 2.426, 20.301], [4.122, 3.192, 14.084], [6.981, 5.901, 23.957], [3.623, 9.282, 20.206], [9.472, 2.254, 15.099], [2.053, 7.649, 22.138], [9.797, 9.404, 23.905], [9.793, 5.909, 23.912], [4.196, 6.037, 15.69], [8.767, 7.33, 18.392], [5.834, 0.652, 23.526], [4.584, 4.159, 21.944], [8.426, 5.905, 22.435], [3.626, 7.245, 18.174], [4.72, 7.41, 19.872], [4.584, 0.652, 21.939], [7.309, 4.154, 22.142], [5.008, 7.52, 16.476], [7.308, 0.653, 22.141], [0.468, 5.545, 19.515], [4.54, 5.912, 23.902], [6.93, 0.454, 18.696], [3.255, 5.947, 20.337], [5.838, 4.153, 23.529], [2.214, 2.265, 18.565], [7.308, 7.653, 22.144], [4.639, 4.2, 19.821], [2.057, 0.652, 22.137], [9.836, 0.653, 21.951], [9.795, 2.403, 23.906], [6.982, 9.403, 23.957], [2.054, 4.156, 22.132], [3.172, 9.401, 22.421], [4.54, 9.404, 23.894], [9.846, 0.967, 19.614], [8.899, 0.34, 15.64], [0.591, 0.651, 23.532], [9.835, 4.156, 21.952], [5.833, 7.652, 23.53], [0.943, 7.811, 18.491], [0.592, 4.152, 23.533], [5.817, 8.491, 18.515], [0.589, 7.65, 23.536], [8.706, 9.215, 16.773], [1.738, 5.898, 23.956], [1.02, 3.579, 13.98], [1.738, 2.405, 23.948], [3.428, 2.443, 20.316], [0.428, 2.782, 19.504], [7.304, 2.254, 17.672], [3.174, 5.903, 22.424], [8.424, 9.403, 22.433], [4.541, 2.404, 23.893], [9.46, 4.18, 19.793], [6.982, 2.403, 23.953], [6.838, 3.776, 16.144], [3.577, 0.893, 18.082], [8.426, 2.403, 22.432], [9.986, 7.36, 19.862], [3.173, 2.404, 22.419], [0.423, 0.071, 15.5], [1.106, 0.442, 18.946], [9.836, 7.65, 21.951], [8.657, 5.902, 20.446], [2.112, 5.911, 18.395], [7.707, 9.08, 18.411], [4.583, 7.652, 21.941], [2.639, 4.866, 14.93], [0.925, 7.666, 11.554], [5.805, 2.835, 18.947], [2.542, 9.41, 18.157], [1.357, 5.767, 16.601], [4.979, 0.729, 19.709], [9.338, 4.132, 13.82], [9.671, 8.036, 12.843], [2.239, 9.277, 14.436], [10.127, 7.24, 16.464], [6.282, 9.573, 12.496], [6.664, 6.35, 16.943], [0.449, 7.999, 14.635], [2.517, 6.13, 12.926], [2.543, 1.044, 14.098], [9.127, 1.284, 17.753], [6.364, 2.768, 14.202], [3.402, 8.892, 16.188], [3.18, 4.184, 18.396], [7.045, 1.265, 15.899]]}, "run_times": ["melt and quench of 2 cells with the learned potential PET-MAD, 64 runs (164 atoms): 2,354 to 4,982 s each on 4 vCPUs (AMD EPYC, Intel Xeon).", "r²SCAN relaxation in VASP, 128 runs (164 atoms): 1,077 to 14,718 s each on 16 vCPUs (AMD EPYC, Intel Xeon).", "HSE06 single point in VASP, 4 runs (164 atoms): 1,086 to 1,858 s each on 16 vCPUs (AMD EPYC)."]}